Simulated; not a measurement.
{"formula": "CaNb2O6", "space_group": "Pbcn", "property": "relaxed structure and ground state", "method": {"name": "RPBE", "program": "dft", "in_general": "The crystal is relaxed with density functional theory in a plane-wave PAW code, using RPBE, a GGA functional, with spin. DFT starts from a learned potential's guess (PET-MAD or PET-OMat) where that lies near the starting structure, and from the starting structure too where the guess goes far. A few collinear magnetic orders are tried wherever a moment survives, and the relaxation keeps the starting symmetry unless such an order lowers it. All this is at 0 K, for perfectly ordered crystals, without zero-point energy, spin–orbit coupling, a Hubbard U or long-range dispersion forces."}, "structure": {"cell": {"a": 15.211, "b": 6.059, "c": 5.279}, "sites": [["Ca", "4c", 0, 0.2121, 0.25], ["Nb", "8d", 0.1657, 0.3168, 0.7152], ["O", "8d", 0.0876, 0.1144, 0.6078], ["O", "8d", 0.1039, 0.4252, 1.0124], ["O", "8d", 0.2451, 0.3521, 0.394]], "relaxed_in": "RPBE", "starting_structure": "a measured one from the Crystallography Open Database", "before_relaxation": {"space_group": "Pbcn", "cell": {"a": 14.926, "b": 5.752, "c": 5.204}, "sites": [["Ca", "4c", 0, 0.2244, 0.25], ["Nb", "8d", 0.1653, 0.3166, 0.7013], ["O", "8d", 0.0893, 0.0997, 0.596], ["O", "8d", 0.1003, 0.428, 0.9944], ["O", "8d", 0.2424, 0.3649, 0.3734]]}}, "values": {"volume_Å3_per_atom": 13.51, "density_g_per_cm3": 4.39, "formation_energy_eV_per_atom": -2.715, "band_gap_eV": 3.76, "least_direct_gap_eV": 3.76, "magnetic_order": "none"}, "measured": ["Measured at an unlisted temperature: a = 14.926 Å, b = 5.752 Å and c = 5.204 Å (Cummings and Simonsen, American Mineralogist 55, 90, 1970; COD 9000191). The relaxed volume is 8.9% larger. In the measured cell, the relaxed fractional coordinates put every atom within 0.14 Å of its measured place."], "notes_on_the_results": {"notes": ["Relaxed CaNb₂O₆: space group Pbcn, 36 atoms in the primitive cell, 13.51 Å³ per atom, 4.39 g/cm³", "Neighbours: Ca has 8 O (6 at 2.39 to 2.50 and 2 at 3.04 Å). Nb has 6 O (5 at 1.80 to 2.11 and 1 at 2.52 Å) [NbO₆ octahedron, uneven bonds, angles 70 to 105°]. O1 has 1 Nb at 1.80 Å and 2 Ca at 2.39 and 2.50 Å. O2 has 2 Nb at 1.94 and 2.11 Å (116° apart) and 2 Ca at 2.40 and 3.04 Å. O3 has 3 Nb (1 at 1.94, 1 at 2.09 and 1 at 2.52 Å, the nearest two 138° apart). The shortest Nb–Nb distance is 3.45 Å, Ca–Nb 3.58 Å and Ca–Ca 3.68 Å.", "Formation energy: −2.715 eV per atom, from fcc Ca (space group Fm-3m), bcc Nb (space group Im-3m) and O₂ molecules.", "Magnetism: no moments survive from a start with parallel spins.", "Band gap (RPBE): 3.76 eV, direct, at Γ. The valence bands are as high at a point near k = (0.04, 0.02, 0.32), to within 0.01 eV. Here k is in the reciprocal axes of the conventional cell."]}, "run_times": {"this_calculation": ["RPBE single point, 2 runs (36 atoms): 33 s (80 k-points) and 81 s (24 k-points, spin-polarised) on 4 vCPUs (AMD EPYC).", "RPBE relaxation (36 atoms, 24 k-points, 11 steps): 80 s on 16 vCPUs (AMD EPYC).", "RPBE single point with band energies, 2 runs (36 atoms, 24 k-points): 8 s (bands at 19 k-points) and 12 s (bands at 48 k-points) on 16 vCPUs (AMD EPYC).", "RPBE single point with band energies (36 atoms, 24 k-points, bands at 15 k-points): 35 s on 4 vCPUs (AMD EPYC).", "Together these used 37 vCPU-minutes."]}}